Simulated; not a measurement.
{"formula": "La6AgAu5", "space_group": "Immm", "property": "Mössbauer parameters", "of": {"nucleus": "197Au"}, "method": {"name": "r²SCAN", "program": "dft", "known_error": "Those of linear gold(I) were 11 to 38% too small, and those of square-planar gold(III) up to 1.9 mm/s off, most of all where the measured one is near zero."}, "notes": ["Spin–orbit coupling is left out, which can move the gradients at and beside Au. In our tests it moved some heavy elements' by next to nothing, and Bi's in Bi₂Se₃ by over half.", "Where the asymmetry is near 1, the signs and Vzz's axis say little.", "The line was fitted to shifts from −1.47 to +2.45 mm/s, so one outside that range may be further off."], "caution": "Some of these results are doubtful; see the notes after them.", "values": {"sites": {"Au1": {"isomer_shift_mm_per_s": null, "quadrupole_splitting_mm_per_s": 0.56, "Vzz_1e21_V_per_m2": 4.7, "asymmetry": 0.85, "Vzz_axis": "along a"}, "Au2": {"isomer_shift_mm_per_s": null, "quadrupole_splitting_mm_per_s": -0.39, "Vzz_1e21_V_per_m2": -3.19, "asymmetry": 0.96, "Vzz_axis": "along a"}, "Au3": {"isomer_shift_mm_per_s": null, "quadrupole_splitting_mm_per_s": 0.07}}}, "structure": {"cell": {"a": 5.32, "b": 7.563, "c": 16.092}, "sites": [["La", "4g", 0, 0.2568, 0], ["La", "8l", 0, 0.2476, 0.3307], ["Ag", "2b", 0, 0.5, 0.5], ["Au", "2c", 0.5, 0.5, 0], ["Au", "4i", 0, 0, 0.1551], ["Au", "4j", 0.5, 0, 0.3312]], "relaxed_in": "r²SCAN", "starting_structure": "a calculated one from the Alexandria database"}, "ground_state": {"method": "r²SCAN", "program": "dft", "energy_above_hull_meV_per_atom": 50, "magnetic_order": "none"}, "notes_on_the_results": {"notes": ["The parameters are for atoms at rest. Velocities are for the γ ray of 77.3 keV. The splitting has the sign of eQVzz, for the ground level's tabulated quadrupole moment Q of +547 mb (Stone, IAEA, INDC(NDS)-0833, 2021). A site's number counts its element's sites in the structure's order.", "At Au1 the isomer shift comes out as +6.55 mm/s.", "At Au1, a coarser mesh of k-points changes the quadrupole splitting by 0.04 mm/s.", "At Au2 the isomer shift comes out as +6.49 mm/s.", "At Au2, a coarser mesh of k-points changes the quadrupole splitting by 0.04 mm/s.", "At Au3 the isomer shift comes out as +6.88 mm/s.", "At Au3, a coarser mesh of k-points changes the quadrupole splitting by 0.05 mm/s.", "So its gradient, in 10²¹ V/m², isn't given as a value: Vzz = +0.69 along c and η = 0.06.", "By Löwdin's projections in the DFT code, Au1's d orbitals hold 9.59 electrons, and dxy + dx²−y² − (dxz + dyz)/2 − dz² is +0.01, with z along the axis of Vzz; Au2's d orbitals hold 9.59 electrons, and dxy + dx²−y² − (dxz + dyz)/2 − dz² is 0.00, with z along the axis of Vzz; Au3's d orbitals hold 9.59 electrons, and dxy + dx²−y² − (dxz + dyz)/2 − dz² is 0.00, with z along the axis of Vzz. These counts move charge from anions to cations, so they compare only between sites with like neighbours, and to about 0.03 electron. A positive imbalance makes Vzz more positive, but uneven p orbitals, which aren't counted, often outweigh it.", "The isomer shift is against a source in Pt, from the density at the nucleus by a straight line that is fitted to the measured shifts of 12 sites. It misses those by nearly a fifth of their range, so the shift isn't given as a value."]}, "run_times": {"this_property": ["r²SCAN single point with electric field gradients (12 atoms, 576 k-points): 2.5 min on 4 vCPUs (Intel Xeon).", "r²SCAN single point with electric field gradients on a coarser k-mesh as a check (12 atoms, 320 k-points): 1.9 min on 4 vCPUs (Intel Xeon).", "r²SCAN single point (12 atoms, 320 k-points): 22 s on 16 vCPUs (AMD EPYC).", "Together these used 23 vCPU-minutes."]}}